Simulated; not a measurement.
{"step": "Al(CH3)2* + TiCl4* → Al(CH3)2Cl* + TiCl3*", "face": "Al₃Ti(110)", "about": "Part of a network of reactions for the thermal atomic layer deposition of Al3Ti on itself. The slab was cut from the crystal at rev-vdW-DF2's lattice (a = 3.833, c = 8.610 Å), and is 8.1 Å thick, with its lowest 57% of atoms held and Al outermost. In rev-vdW-DF2 it had the lowest surface energy of 23 endings of 9 low-index faces that aren't polar, each in its smallest cell, at chemical potentials midway between those of the film's equilibria with its two neighbouring solids. In rev-vdW-DF2's tests of this slab with Cl, CO and an adatom, a finer k-mesh than the energies' moved an energy of adsorption by up to 0.03 eV (1.9%), a wider cell (where the site was the same) by 0.007 eV (0.5%), and more held layers by 0.07 eV (4.5%), where the percentages are of those energies' mean size.", "method": "Plane-wave PAW DFT in our DFT code. rev-vdW-DF2 made the structures and vibrations, from starts that learned potentials proposed, and r²SCAN+rVV10, optB88-vdW and RPBE are single points on those structures. optB88-vdW is close kin to rev-vdW-DF2, so their agreement shows little, and RPBE has no dispersion, so it binds large fragments too weakly. A star marks what is adsorbed. Each fragment is alone in its cell on a clean face, where a film that grows is crowded and rough. Energies are electronic, with no zero-point energy unless they say so. The slab is Al66Ti18, with its lowest 48 atoms held, in a cell of 1.40 nm² by 25 Å, with a dipole correction. Its k-mesh is 2×2 shifted for structures and 3×3 shifted for energies, which are extrapolated from a Gaussian smearing of 0.2 eV. Each energy had a search for lower electronic states. rev-vdW-DF2's also tested for a magnet, and the other methods have spin only where it found one. Wavenumbers are with the slab held still, so by the reduced mass the stretch of a bond to one of its atoms is too low, by up to about half where that atom is much the lighter. Reactants and products are each at their lowest found, and apart, from runs that aren't among those timed here. For a metal complex that any cycle doses, a whole silane, H2, O2, O3 and N2O, that is only among the forms in which it lands from the gas. Atoms count as bonded within 1.22 times the sum of their covalent radii plus 0.1 Å, and hollows of different stacking aren't told apart.", "search": "The learned potential PET-MAD began 18 scans and 40 guesses with the bonds half made, and refined the lowest, which it also tried at 24 other places. Another learned potential climbed from 32 copies of the lowest tops. DFT tried 4 of the lowest paths, and a lower one may exist. Moves between sites and conformers are taken to be faster than the step. One calculator jumped between all these structures, which is the likely cause of any warning on its trajectory's energy.", "known_errors": ["Against 15 barriers of small molecules on Ru, Rh, Ir and NiAl, derived from measurements (three are those of functionals that match molecular beams, one of them RPBE), the mean absolute error was 0.41 eV (46% of the mean size) in rev-vdW-DF2, 0.50 (55%) in r²SCAN+rVV10, 0.35 (39%) in optB88-vdW and 0.16 (18%) in RPBE. On average rev-vdW-DF2 put the 7 from the gas 0.56 eV (77%) too low, the 5 splittings on the surface 0.29 eV (31%) too low and the 3 recombinations 0.28 eV (22%) too high. In rev-vdW-DF2, 29 differences between them of over 0.2 eV (0.87 on average) were 58% off, and 86% had the right sign. So rev-vdW-DF2 missed our pass mark (0.2 eV and 25%, with differences under 50% off and 85% right in sign). RPBE met it. Trends between faces are barely tested. No measured case had a halogen, a precursor or a large ligand, or was on Mo or a silicide.", "In all 26 whole reactions that were checked against tabulated enthalpies (of metal halides, carbonyls and RuO₄), all four methods put the way from the gaseous precursor to the film too far uphill, by a mean 1.6 to 1.9 eV a molecule (47% to 57% of the mean size). Their spread doesn't show this error, and how it's shared among the steps is unknown.", "A random 162 steps were searched again on PET-MAD alone, about three times as hard and from another seed. In rev-vdW-DF2 its top was over 0.1 eV lower (about 14% of a typical barrier) in 24, and that much higher in 11. Only 10 of the lower ones were converged saddles that lead to the products, and those were at most 0.5 eV lower.", "As a test of the program alone, VASP made r²SCAN+rVV10 single points on the same structures for 1099 steps of smaller fragments without spin. Its barriers differed from our DFT code's by a mean 0.004 eV (0.6% of their mean size), and by at most 0.03."], "outcome": "The top is a saddle that was converged on DFT's forces, with a negative curvature along its mode. DFT relaxations from its two sides gave the structures before and after it. Those could stop at 0.05 eV/Å, so either may be a shelf and no true minimum.", "top_above_the_reactants_eV": {"rev-vdW-DF2": 0.52, "r²SCAN+rVV10": 0.5, "optB88-vdW": 0.5, "RPBE": 0.6, "range": "0.10 eV, 19% of their mean size (0.02 eV without RPBE)"}, "reaction_energy_eV": {"rev-vdW-DF2": 0.46, "r²SCAN+rVV10": 0.41, "optB88-vdW": 0.46, "RPBE": 0.39, "range": "0.07 eV, 16% of their mean size (0.05 eV without RPBE)", "signs": "agree"}, "rates": {"about": "By transition-state theory, at kT/h over the highest in free energy of the top and the two sides, with no tunnelling, diffusion or count of equivalent paths. Where two fragments meet, a constant is per site, and is to be multiplied by both coverages. The adsorbate's atoms vibrate harmonically on a rigid slab, with imaginary modes and those under 50 cm⁻¹ raised to that, which understates the entropy of what is loosely bound.", "°C": [200, 300, 400], "forward": {"rev-vdW-DF2_zero_point_change_to_the_top_eV": -0.01, "rev-vdW-DF2_prefactor_over_the_top_at_300_°C_per_s": "3.6e+12", "log10_rate_constant_per_s": {"rev-vdW-DF2": [7.2, 8.1, 8.8], "r²SCAN+rVV10": [7.3, 8.3, 8.9], "optB88-vdW": [7.3, 8.2, 8.9], "RPBE": [6.3, 7.4, 8.2], "range": [1.0, 0.9, 0.7], "range_without_RPBE": [0.1, 0.2, 0.1]}}, "backward": {"rev-vdW-DF2_zero_point_change_to_the_top_eV": 0.0, "rev-vdW-DF2_prefactor_over_the_top_at_300_°C_per_s": "6.3e+11", "log10_rate_constant_per_s": {"rev-vdW-DF2": [11.2, 11.3, 11.4], "r²SCAN+rVV10": [10.8, 11.0, 11.1], "optB88-vdW": [11.3, 11.4, 11.4], "RPBE": [9.6, 10.0, 10.3], "range": [1.7, 1.4, 1.1], "range_without_RPBE": [0.5, 0.4, 0.3]}}}, "in_rev-vdW-DF2": {"apart": {"Al(CH3)2*": "Al to 4 Al and 1 Ti", "TiCl4*": "Ti to 4 Al and 1 Ti; Cl to 1 Al (×4)", "Al(CH3)2Cl*": "Al to 4 Al and 1 Ti; Cl to 2 Al", "TiCl3*": "Ti to 4 Al and 1 Ti; Cl to 1 Al (×3)"}, "along_the_path": {"before": {"eV_against_the_top_on_the_structures_mesh": -0.51, "parting_Ti10–Cl12_Å": 2.42, "forming_Al1–Cl12_Å": 3.22, "bonded": "Al to 4 Al and 1 Ti; Ti to 4 Al and 1 Ti; Cl to 1 Al (×4)"}, "top": {"eV_against_the_top_on_the_structures_mesh": 0.0, "parting_Ti10–Cl12_Å": 3.51, "forming_Al1–Cl12_Å": 2.6, "bonded": "Al to 4 Al and 1 Ti; Ti to 4 Al and 1 Ti; Cl to 1 Al (×3); Cl to 2 Al"}, "after": {"eV_against_the_top_on_the_structures_mesh": -0.43, "parting_Ti10–Cl12_Å": 4.98, "forming_Al1–Cl12_Å": 2.41, "bonded": "Al to 4 Al and 1 Ti; C to 1 Al; Ti to 4 Al and 1 Ti; Cl to 1 Al (×4)"}}, "at_the_top": {"bonds_to_the_slab_Å": {"Al1–Ti(s)": [2.96], "Al1–Al(s)": [3.0, 3.03, 3.08, 3.13], "Ti10–Ti(s)": [2.69], "Ti10–Al(s)": [2.9, 2.92, 2.99, 3.06], "Cl11–Al(s)": [2.44], "Cl12–Al(s)": [2.5, 2.75], "Cl13–Al(s)": [2.39], "Cl14–Al(s)": [2.4]}, "own_bonds_Å": {"Al1–C2": 2.0, "Al1–C6": 1.99, "Ti10–Cl11": 2.35, "Al1–Cl12": 2.6, "Ti10–Cl13": 2.4, "Ti10–Cl14": 2.4}, "bader_charge_e": -1.75, "bader_charges_e": {"Al1": 1.64, "C2": -0.71, "C6": -0.71, "Ti10": 1.18, "Cl11": -0.73, "Cl12": -0.85, "Cl13": -0.74, "Cl14": -0.75}, "work_function_eV": {"clean": 4.3, "with_it": 4.67}, "d_band_centre_of_the_bonded_atoms_when_clean_eV": 1.23, "moment_of_the_cell_μB": 0.28, "largest_move_of_a_slab_atom_Å": 0.11, "wavenumbers_cm-1": "66i 52 59 65 74 94 98 107 128 129 132 135 142 155 156 165 169 175 182 200 214 278 284 342 538 565 572 619 631 703 1162 1169 1384 1387 1392 1396 2903 2903 2965 2968 2985 3001", "structure_Å": "Al1 0.00 0.00 1.69; C2 -1.65 0.43 2.73; H3 -2.59 0.07 2.30; H4 -1.53 -0.06 3.72; H5 -1.76 1.51 2.93; C6 1.62 0.43 2.77; H7 2.59 0.16 2.33; H8 1.65 1.51 3.02; H9 1.52 -0.12 3.72; Ti10 2.74 -4.45 1.48; Cl11 1.05 -5.84 2.35; Cl12 -0.10 -2.54 2.23; Cl13 4.42 -5.93 2.35; Cl14 3.85 -2.56 2.45; Ti(s) 0.04 -0.10 -1.27; Al(s) -1.34 -2.25 0.07; Al(s) 1.41 2.07 -0.02; Al(s) 1.38 -2.20 -0.07; Al(s) -1.34 2.07 -0.02; Ti(s) 2.74 -4.39 -1.21; Al(s) 1.34 -6.57 0.04; Al(s) 4.14 -2.20 0.10; Al(s) 4.14 -6.57 0.07"}}, "notes": ["Past the top further bonds part, to give Al(CH3)Cl* + TiCl3* + CH3*, so the path doesn't end at the equation's products, and any backward rate follows only from detailed balance."], "doubts": ["Some of these results are doubtful; see the notes after them."], "notes_on_the_results": {"doubts": ["TiCl3* has a moment in r²SCAN+rVV10 that differs from rev-vdW-DF2's by over 2 μB, so that energy may include the slab's own magnetism.", "The top has a moment in r²SCAN+rVV10 that differs from rev-vdW-DF2's by over 2 μB, so that energy may include the slab's own magnetism."]}, "run_times": ["a search for a fragment's poses with the learned potential PET-MAD (93 atoms): 332 s on 16 vCPUs (AMD EPYC).", "a search for a step's saddles with the learned potential PET-MAD (98 atoms): 1,936 s on 16 vCPUs (Intel Xeon).", "rev-vdW-DF2 search for a saddle and its ends in our DFT code, with the learned potential PET-MAD choosing the steps, 2 runs (98 atoms): 753 to 4,533 s each on 16 vCPUs (AMD EPYC, Intel Xeon).", "rev-vdW-DF2 relaxation of a slab in our DFT code (84 atoms): 22 s on 16 vCPUs (AMD EPYC).", "rev-vdW-DF2 single point on a slab in our DFT code, with a search for lower electronic states, 3 runs (84 to 98 atoms): 16 to 249 s each on 16 vCPUs (AMD EPYC).", "r²SCAN+rVV10 single point on a slab in our DFT code, with a search for lower electronic states, 2 runs (84 to 98 atoms): 87 to 2,937 s each on 16 vCPUs (AMD EPYC, Intel Xeon).", "optB88-vdW single point on a slab in our DFT code, with a search for lower electronic states, 2 runs (84 to 98 atoms): 23 to 674 s each on 16 vCPUs (AMD EPYC, Intel Xeon).", "RPBE single point on a slab in our DFT code, with a search for lower electronic states, 2 runs (84 to 98 atoms): 21 to 203 s each on 16 vCPUs (AMD EPYC).", "searches for saddles and their ends with a learned potential, and not DFT (98 atoms): 9 s on one shared H100.", "rev-vdW-DF2 force constants of an adsorbate by finite differences in our DFT code, 3 runs (98 atoms): 496 to 914 s each on 16 vCPUs (AMD EPYC)."]}